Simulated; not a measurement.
{"formula": "CH10BN3", "space_group": "I4_1/amd", "property": "band gap", "method": {"name": "HSE06, without phonons or spin–orbit coupling, but for the values that name the coupling", "program": "dft", "known_error": "In our tests on crystals of molecules or rare-gas atoms, HSE06's gap was 2 to 4.6 eV narrower than our G₀W₀'s and 3.8 narrower than one measured band gap, though 0.3 above one edge of absorption."}, "notes": ["Coordinates of k are in the reciprocal axes of the conventional cell."], "values": {"band_gap_eV": 6.81, "gap_type": "indirect", "valence_top_at": "Γ", "conduction_bottom_at": "zone-boundary point k = (0.5, 0, 0.5)", "least_direct_gap_eV": 6.85, "least_direct_gap_at": "zone-boundary point k = (0.5, 0, 0.5)", "band_gap_with_spin_orbit_eV": 6.81}, "structure": {"origin_choice": 2, "cell": {"a": 6.504, "c": 23.873}, "sites": [["C", "8e", 0, 0.25, 0.0038], ["H", "16h", 0, 0.0603, 0.2597], ["H", "16h", 0, 0.0726, 0.6762], ["H", "16h", 0, 0.0986, 0.1363], ["H", "16h", 0, 0.1143, 0.8229], ["H", "16h", 0, 0.0946, 0.5542], ["B", "8e", 0, 0.25, 0.1669], ["N", "8e", 0, 0.25, 0.8018], ["N", "16h", 0, 0.0726, 0.7185]], "relaxed_in": "r²SCAN+rVV10", "starting_structure": "a measured one from the Crystallography Open Database"}, "ground_state": {"method": "r²SCAN+rVV10", "program": "dft", "energy_above_hull_meV_per_atom": 251, "band_gap_eV": 5.75, "magnetic_order": "none"}, "notes_on_the_results": {"notes": ["Spin–orbit coupling doesn't change the gap in r²SCAN on this structure, and so is taken not to change HSE06's.", "The remaining notes are on the crystal's structure and ground state.", "Its volume ends 8% smaller than in the measured structure from which it began. The calculation leaves out thermal and zero-point expansion."]}, "run_times": {"this_property": ["HSE06 single point with band energies (60 atoms, 9 k-points, bands at 4 k-points): 20 s on 16 vCPUs (AMD EPYC).", "r²SCAN single point (60 atoms, 25 k-points): 10 s on 4 vCPUs (AMD EPYC).", "r²SCAN single point (60 atoms, 72 k-points): 8 s on 16 vCPUs (AMD EPYC).", "r²SCAN single point with band energies, 3 runs (60 atoms, 25 k-points): from 5 s (bands at 10 k-points) to 8 s (bands at 26 k-points) on 16 vCPUs (AMD EPYC), summing to 19 s.", "r²SCAN+SOC single point with band energies (60 atoms, 25 k-points, with a search for the band edges over many further k-points): 23 s on 16 vCPUs (AMD EPYC).", "Together these used 19 vCPU-minutes.", "Of these, the runs added for a study of the band edges with spin–orbit coupling (methods run: r²SCAN, r²SCAN+SOC) used 14 vCPU-minutes.", "A calculation may also rest on runs that weren't added for it."]}}